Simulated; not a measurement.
{"formula": "VFe5Al2", "space_group": "I4/mmm", "property": "plasma frequency and Fermi velocity", "method": {"name": "r²SCAN", "program": "The DFT code and BoltzTraP2 26.3.1", "known_error": "In our tests on 28 metals, its plasma frequencies missed the measured ones by 13% in the median and were mostly too high, most of all in the magnets Fe and FeSn, at 1.7 and 2.6 times the measured."}, "notes": ["BoltzTraP2 interpolated the bands from 180 irreducible k-points. The sums over the Fermi surface are at 300 K, without spin–orbit coupling. The plasma frequency is Drude's, unscreened. All electrons are taken to have one mean free path λ, which isn't calculated. Correlations that make electrons heavier are left out.", "These are the figures of the magnetic order that is given, and can change much with that order.", "The remaining notes are on the crystal's structure and ground state.", "r²SCAN puts the magnetic metals Cr, Fe and Co too low in energy beside many of their compounds, so one that has been made can seem unstable, most of all where that element is among its competing phases.", "r²SCAN can give a metal moments that are too large, or that the real one lacks, and can choose the wrong order."], "structure": {"cell": {"a": 4.275, "c": 10.939}, "sites": [["V", "2a", 0, 0, 0], ["Fe", "2b", 0, 0, 0.5], ["Fe", "8g", 0, 0.5, 0.121], ["Al", "4e", 0, 0, 0.2537]], "relaxed_in": "r²SCAN", "starting_structure": "a calculated one from the Alexandria database"}, "values": {"plasma_frequency_eV": 4.04, "rms_fermi_velocity_1e5_m_per_s": 3.6, "resistivity_times_mean_free_path_1e-16_ohm_m2": 12.5, "lowest_plasma_frequency_eV": 3.47, "highest_plasma_frequency_eV": 4.3, "resistivity_times_mean_free_path_along_best_axis_1e-16_ohm_m2": 11.8, "resistivity_times_mean_free_path_along_worst_axis_1e-16_ohm_m2": 14.2, "spin_polarisation_of_current_percent": 48}, "ground_state": {"method": "r²SCAN", "program": "dft", "energy_above_hull_meV_per_atom": 92, "magnetic_order": "ferrimagnetic"}, "notes_on_the_results": {"notes": ["The plasma frequency is 4.30 eV in the ab plane and 3.47 along c, with a root mean square of 4.04.", "The resistivity times λ is 11.8 × 10⁻¹⁶ Ω m² in the ab plane and 14.2 along c, with a harmonic mean of 12.5.", "The mean plasma frequency is 3.48 eV for the majority spin and 2.05 eV for the minority spin, which add in squares. In these sums the two spins have 0.27 and 0.34 states per eV and atom, with root-mean-square velocities of 4.65 and 2.45 × 10⁵ m/s. With one relaxation time, the current's spin polarisation is 48%, in favour of the majority spin."]}, "run_times": {"this_property": ["r²SCAN single point with band energies, 3 runs (8 atoms, 864 k-points, spin-polarised): from 11 s (bands at 89 k-points) to 28 s (bands at 320 k-points) on 16 vCPUs (Intel Xeon), summing to 54 s.", "BoltzTraP2, band interpolation and Boltzmann transport, 2 runs (8 atoms, 12 bands): 7 s (180 irreducible k-points) and 8 s (89 irreducible k-points) on 4 vCPUs (AMD EPYC).", "Together these used 15 vCPU-minutes."]}}